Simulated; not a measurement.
{"formula": "MnPt4Cu4", "space_group": "I4/mmm", "property": "Bader charges", "method": {"name": "r²SCAN, with Bader's analysis of the density", "program": "our DFT code", "known_error": "In our tests on over 100 crystals, our DFT code's and VASP's mean charges of an element differed by 0.01 e in the median, and by about 0.3 e at most, in perchlorates, where our DFT code's match a calculation with all the electrons."}, "notes": ["A Bader charge is not an oxidation state: in a salt it's usually smaller, and in an alloy it also counts how the atoms share the space.", "Our own script averages the atoms' charges, and gives any maximum of the density on a bond between two like atoms of a non-metal or metalloid to those atoms.", "Electrons between the atoms, as in an electride, count as an atom's unless the density has a maximum there.", "The values leave out spin–orbit coupling.", "The remaining notes are on the crystal's structure and ground state.", "r²SCAN can give a metal moments that are too large, or that the real one lacks, and can choose the wrong order."], "structure": {"cell": {"a": 8.006, "c": 3.803}, "sites": [["Mn", "2a", 0, 0, 0], ["Pt", "8i", 0.3223, 0, 0], ["Cu", "8h", 0.3337, 0.3337, 0]], "relaxed_in": "r²SCAN", "starting_structure": "a calculated one from the Alexandria database"}, "values": {"mean_charges_e": {"Mn": 0.93, "Pt": -0.48, "Cu": 0.25}, "mean_basin_volumes_Å3": {"Mn": 10.2, "Pt": 17.1, "Cu": 10.8}}, "ground_state": {"method": "r²SCAN", "program": "our DFT code", "energy_above_hull_meV_per_atom": 62, "magnetic_order": "ferromagnetic"}, "run_times": {"this_property": ["Our DFT code, r²SCAN single point with Bader charges (9 atoms, 648 k-points, spin-polarised): 2.1 min on 4 vCPUs (AMD EPYC)."]}}